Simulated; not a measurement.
{"formula": "HfZr2NiRh2Al3", "space_group": "Amm2", "property": "relaxed structure and formation energy", "method": {"name": "r²SCAN", "program": "dft", "known_error": "On alloys and other crystals with few anions or none in our tests, it missed measured formation enthalpies by 0.05 eV per atom and volumes by 1.5% on average. Its competing phases and elements may have used any of our builds. Put on one zero, their energies agreed within 0.13 meV per atom in nine of ten, but about one magnetic run in fifty ended in another state."}, "notes": ["A learned potential took the relaxation's first steps, and DFT finished it. No distortion of lower symmetry was looked for, except any that an order of spins or orbitals brings, so the crystal may be unstable against one.", "The values with spin–orbit coupling rest on a further run, with no atom moved. All the others leave it out.", "The hull is built from a list of measured and predicted phases of these elements, in the same method. Most of those were relaxed by a learned potential and then loosely by DFT, which in a few left the potential's cell as it was.", "In our tests the cohesive energies of 22 transition metals missed by 0.4 eV per atom on average, and a compound carries its elements' errors in proportion.", "The states at the Fermi level are averaged over about 0.1 eV.", "A label such as Al1 counts that element's sites, in the structure's order.", "The formation energy is relative to hcp Hf, ω-Zr (lower in r²SCAN than its usual form), ferromagnetic fcc Ni, fcc Rh and fcc Al.", "Our list of phases has no other structure of this formula, so none was compared."], "structure": {"cell": {"a": 3.441, "b": 12.23, "c": 7.093}, "sites": [["Hf", "2a", 0, 0, 0], ["Zr", "4d", 0, 0.2028, 0.3928], ["Ni", "2a", 0, 0, 0.597], ["Rh", "4e", 0.5, 0.1653, 0.095], ["Al", "2b", 0.5, 0, 0.35], ["Al", "4e", 0.5, 0.1224, 0.7191]], "relaxed_in": "r²SCAN", "before_relaxation": {"source": "a calculated one from the Open Quantum Materials Database", "space_group": "Amm2", "cell": {"a": 3.449, "b": 12.299, "c": 7.127}, "sites": [["Hf", "2a", 0, 0, 0], ["Zr", "4d", 0, 0.2017, 0.3958], ["Ni", "2a", 0, 0, 0.5994], ["Rh", "4e", 0.5, 0.1647, 0.0965], ["Al", "2b", 0.5, 0, 0.3497], ["Al", "4e", 0.5, 0.1244, 0.7222]]}}, "values": {"formation_energy_eV_per_atom": -0.842, "energy_above_hull_meV_per_atom": 1, "cohesive_energy_eV_per_atom": 5.74, "band_gap_eV": 0.0, "states_at_fermi_level_per_eV_per_atom": 0.49, "unenhanced_sommerfeld_coefficient_mJ_per_K2_per_mol_of_atoms": 1.15, "density_g_per_cm3": 7.86, "volume_Å3_per_atom": 16.59, "magnetic_order": "none", "formation_energy_with_spin_orbit_eV_per_atom": -0.843, "band_gap_with_spin_orbit_eV": 0.0, "states_at_fermi_level_with_spin_orbit_per_eV_per_atom": 0.49, "dimensions_of_bonding": 3, "is_polar": true, "nearest_neighbours_Å": {"Ni–Al": 2.44, "Rh–Al": 2.71, "Hf–Rh": 2.74, "Zr–Rh": 2.76}, "neighbours": {"Hf": "4 Rh at 2.74 Å, 1 Ni at 2.86 Å, 6 Al (2 at 3.02 and 4 at 3.03 Å) and 2 Hf at 3.44 Å", "Zr": "4 Rh at 2.76 Å, 1 Ni at 2.87 Å, 6 Al (2 at 3.01, 2 at 3.03 and 2 at 3.05 Å) and 2 Zr at 3.44 Å", "Ni": "6 Al (4 at 2.44 and 2 at 2.46 Å), 1 Hf at 2.86 Å and 2 Zr at 2.87 Å", "Rh": "3 Al (1 at 2.71, 1 at 2.72 and 1 at 2.74 Å), 2 Hf at 2.74 Å and 4 Zr at 2.76 Å", "Al1": "2 Ni at 2.46 Å (89° apart), 2 Rh at 2.71 Å, 2 Al at 3.02 Å, 2 Hf at 3.02 Å and 4 Zr at 3.03 Å", "Al2": "2 Ni at 2.44 Å (90° apart), 2 Rh at 2.72 and 2.74 Å, 2 Al at 2.99 and 3.02 Å, 4 Zr (2 at 3.01 and 2 at 3.05 Å) and 2 Hf at 3.03 Å"}, "shortest_distances_of_other_pairs_Å": {"Ni–Ni": 3.44, "Rh–Rh": 3.44, "Hf–Zr": 3.71}, "lowest_mixture_of_other_formulas": [{"formula": "Zr3NiRh2Al3", "space_group": "P-62m", "share_of_atoms": 0.667, "formation_energy_eV_per_atom": -0.845, "structure_is_from": "OQMD"}, {"formula": "Hf3NiRh2Al3", "space_group": "P-62m", "share_of_atoms": 0.333, "formation_energy_eV_per_atom": -0.837, "structure_is_from": "OQMD"}], "energy_above_that_mixture_meV_per_atom": 1}, "notes_on_the_results": {"notes": ["No lower state came from starting with parallel spins."]}, "run_times": {"relaxation_and_ground_state": ["The learned potential PET-OMat, first guess at the structure, which DFT may not use (9 atoms): 9 s on 4 vCPUs (AMD EPYC).", "r²SCAN single point, 5 runs (9 atoms): from 12 s (224 k-points, light settings) to 28 s (576 k-points) on 4 vCPUs (AMD EPYC), summing to 1.7 min.", "r²SCAN relaxation, 2 runs (9 atoms): 20 s (256 k-points, 6 steps) and 31 s (576 k-points, 5 steps) on 16 vCPUs (AMD EPYC).", "r²SCAN single point with band energies (9 atoms, 288 k-points, bands at 228 k-points): 15 s on 16 vCPUs (AMD EPYC).", "r²SCAN single point with density of states (9 atoms, 144 k-points, 1,152-point k-mesh for the density of states): 12 s on 16 vCPUs (AMD EPYC).", "r²SCAN+SOC single point with density of states (9 atoms, 144 k-points, 1,152-point k-mesh for the density of states): 45 s on 16 vCPUs (AMD EPYC).", "Together these used 40 vCPU-minutes."]}}